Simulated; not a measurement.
{"formula": "Cs2NaRuCl6", "space_group": "P-3m1", "property": "Mössbauer parameters", "of": {"nucleus": "99Ru"}, "method": {"name": "r²SCAN+rVV10", "program": "dft", "known_error": "In our tests its isomer shifts missed 11 measured ones by 0.06 mm/s on average, of a range of 1.9."}, "notes": ["The parameters are for atoms at rest. Velocities are for the γ ray of 89.4 keV. The coupling is eQVzz, for the excited level's tabulated quadrupole moment Q of +231 mb (Stone, IAEA, INDC(NDS)-0833, 2021).", "The hyperfine field rests on the calculated magnetic order, leaves out its orbital and dipolar parts, which can be as large, and isn't given as a value. In our tests on two oxides, with parallel spins, it was 0.9 and 2.9 times the measured one.", "The isomer shift is against Ru metal, from the density at the nucleus by a straight line that is fitted to the measured shifts of 11 sites. Four of those are complex ions, which we calculated in salts of our own choice. We haven't compared this nucleus's calculated couplings with measured ones.", "The gradients are those of the magnetic state, whose order, uneven filling of the orbitals or slight distortion can give a site a gradient or an asymmetry that the structure's symmetry forbids.", "The gradient at Ru depends on how its open d shell is filled, which spin–orbit coupling, left out here, can change. In our tests on four salts of Fe with nearly degenerate d orbitals, the splittings were mostly 1.6 to 3 times too large.", "The remaining notes are on the crystal's structure and ground state.", "Without a U, the gap in r²SCAN+rVV10 of a compound with moments on an open d shell can be several times too narrow.", "r²SCAN+rVV10 can choose the wrong magnetic order, or give one to a crystal that really has none."], "caution": "The crystal's structure or ground state is in some doubt; see the notes after the results.", "values": {"sites": {"Ru": {"isomer_shift_mm_per_s": -0.66, "quadrupole_coupling_mm_per_s": 1.35, "Vzz_1e21_V_per_m2": 17.4, "asymmetry": 0.69, "Vzz_axis": "at 52° to its shortest bond (to Cl)", "contact_hyperfine_field_T": null}}}, "structure": {"cell": {"a": 7.13, "c": 6.328}, "sites": [["Cs", "2d", "1/3", "2/3", 0.2553], ["Na", "1a", 0, 0, 0], ["Ru", "1b", 0, 0, 0.5], ["Cl", "6i", 0.1595, 0.8405, 0.714]], "relaxed_in": "r²SCAN+rVV10", "starting_structure": "a calculated one, made by putting other elements into a structure from the Materials Project or the Crystallography Open Database and relaxing it with the learned potential PET-OMat"}, "ground_state": {"method": "r²SCAN+rVV10", "program": "dft", "energy_above_hull_meV_per_atom": 5, "magnetic_order": "antiferromagnetic", "kind_of_order_is_decided_in_this_method": false}, "notes_on_the_results": {"notes": ["At Ru the calculation gives a contact hyperfine field of size 19.9 T.", "By Löwdin's projections, Ru's d orbitals hold 6.79 electrons, and dxy + dx²−y² − (dxz + dyz)/2 − dz² is +0.55, with z along the axis of Vzz. These counts move charge from anions to cations, so they compare only between sites with like neighbours, and to about 0.03 electron. A positive imbalance makes Vzz more positive, but uneven p orbitals, which aren't counted, often outweigh it.", "The remaining notes are on the crystal's structure and ground state.", "The magnetic order is undecided, since the lowest states are too close to rank with confidence.", "A distortion to a lower symmetry strains the crystal by up to 0.4% and shifts atoms by up to 0.02 Å, which is averaged out in the structure that is given.", "The ground state leaves out spin–orbit coupling, which is strong on Ru, and can change or remove the moments, and with them the order and any gap."]}, "run_times": {"this_property": ["r²SCAN+rVV10 single point with electric field gradients (20 atoms, 81 k-points, spin-polarised): 67 s on 16 vCPUs (Intel Xeon).", "r²SCAN+rVV10 single point (20 atoms, 81 k-points, spin-polarised): 62 s on 16 vCPUs (Intel Xeon).", "Together these used 34 vCPU-minutes."]}}